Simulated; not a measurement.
{"formula": "SrCu4Sn", "space_group": "F-43m", "property": "relaxed structure and formation energy", "method": {"name": "r²SCAN", "program": "dft", "known_error": "On alloys and other crystals with few anions or none in our tests, it missed measured formation enthalpies by 0.05 eV per atom and volumes by 1.5% on average. Its competing phases and elements may have used any of our builds. Put on one zero, their energies agreed within 0.13 meV per atom in nine of ten, but about one magnetic run in fifty ended in another state."}, "notes": ["A learned potential took the relaxation's first steps, and DFT finished it. No distortion of lower symmetry was looked for, except any that an order of spins or orbitals brings, so the crystal may be unstable against one.", "The values with spin–orbit coupling rest on a further run, with no atom moved. All the others leave it out.", "The hull is built from a list of measured and predicted phases of these elements, in the same method. Most of those were relaxed by a learned potential and then loosely by DFT, which in a few left the potential's cell as it was.", "In our tests the cohesive energies of 22 transition metals missed by 0.4 eV per atom on average, and a compound carries its elements' errors in proportion.", "The formation energy is relative to fcc Sr (ferromagnetic in r²SCAN, unlike the real metal; the moments lower that metal by about 8 meV per Sr atom), fcc Cu and grey Sn.", "Our list of phases has no other structure of this formula, so none was compared.", "In an intermetallic compound, boride, carbide or silicide of a transition metal, the gap in r²SCAN can be too wide as well as too narrow."], "caution": "Some of these results are doubtful; see the notes after them.", "structure": {"cell": {"a": 7.355}, "sites": [["Sr", "4a", 0, 0, 0], ["Cu", "16e", 0.6244, 0.6244, 0.6244], ["Sn", "4c", 0.25, 0.25, 0.25]], "relaxed_in": "r²SCAN", "before_relaxation": {"source": "a calculated one from the Alexandria database", "space_group": "F-43m", "cell": {"a": 7.443}, "sites": [["Sr", "4a", 0, 0, 0], ["Cu", "16e", 0.6245, 0.6245, 0.6245], ["Sn", "4c", 0.25, 0.25, 0.25]]}}, "values": {"formation_energy_eV_per_atom": -0.093, "energy_above_hull_meV_per_atom": 172, "cohesive_energy_eV_per_atom": 3.53, "band_gap_eV": 0.17, "gap_is_direct": false, "least_direct_gap_eV": 0.91, "density_g_per_cm3": 7.69, "volume_Å3_per_atom": 16.58, "magnetic_order": "none", "formation_energy_with_spin_orbit_eV_per_atom": -0.092, "band_gap_with_spin_orbit_eV": 0.18, "least_direct_gap_with_spin_orbit_eV": 0.87, "dimensions_of_bonding": 3, "is_polar": false, "nearest_neighbours_Å": {"Cu–Cu": 2.59, "Cu–Sn": 3.05, "Sr–Cu": 3.05}, "neighbours": {"Sr": "12 Cu at 3.05 Å and 4 Sn at 3.18 Å", "Cu": "6 Cu (3 at 2.59 and 3 at 2.61 Å), 3 Sn at 3.05 Å and 3 Sr at 3.05 Å [icosahedron]", "Sn": "12 Cu at 3.05 Å and 4 Sr at 3.18 Å"}, "lowest_mixture_of_other_formulas": [{"formula": "Cu", "share_of_atoms": 0.667}, {"formula": "SrSn", "space_group": "Cmcm", "share_of_atoms": 0.333, "formation_energy_eV_per_atom": -0.795, "structure_is_from": "the Materials Project"}], "energy_above_that_mixture_meV_per_atom": 172}, "notes_on_the_results": {"notes": ["With a gap as narrow as this crystal's, r²SCAN can put the wrong valley lowest, as it does in Ge.", "The relaxed crystal is itself among the listed phases, one built by analogy with a form of MgCu₄Sn.", "No moments survive from a start with parallel spins.", "The band gap is indirect, from W to X. The least direct gap lies at a point near k = (0.18, 0.18, 0). Here k is in the reciprocal axes of the conventional cell."]}, "run_times": {"relaxation_and_ground_state": ["The learned potential PET-MAD, first guess at the structure, which DFT may not use (6 atoms): 20 s on 4 vCPUs (Intel Xeon).", "r²SCAN single point, 6 runs (6 atoms): from 3 s (5×5×5 k-mesh, light settings) to 8 s (8×8×8 k-mesh) on 4 vCPUs, summing to 34 s.", "r²SCAN relaxation (6 atoms, 6×6×6 k-mesh, 4 steps): 7 s on 4 vCPUs (Intel Xeon).", "r²SCAN single point with band energies, 4 runs (6 atoms, 6×6×6 k-mesh): from 5 s to 7 s (both of those: bands at 11 k-points) on 4 vCPUs, summing to 25 s.", "r²SCAN+SOC single point with band energies (6 atoms, 5×5×5 k-mesh, bands at 11 k-points): 15 s on 4 vCPUs (AMD EPYC).", "Together these used 6.7 vCPU-minutes."]}}